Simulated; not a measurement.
{"film": "Rh", "face": "Rh(211)", "precursor": "Rh(cod)Cp", "co_reactants": ["O3"], "abbreviations": {"cod": "1,5-cyclooctadiene, C8H12", "CpH": "cyclopentadiene, C5H6", "Cp": "cyclopentadienyl, C5H5"}, "about": "A calculated cycle of thermal atomic layer deposition (ALD), in growth on one face of the film itself, so it says nothing of nucleation on another material. Its values are calculated, and use a measurement only where they say so. The precursor and the process may never have been tried, and volatility wasn't calculated. * marks an adsorbed species, (g) a gas and (s) a solid. Formulas show which atoms are joined, and no multiple bonds.", "caveat": "In rev-vdW-DF2's tests of this slab with Cl, CO and an adatom, a finer k-mesh than the energies' moved an energy of adsorption by up to 0.02 eV (1.3%), a wider cell (where the site was the same) by 0.006 eV (0.4%), and more held layers by 0.03 eV (1.7%), where the percentages are of those energies' mean size. The clean slab has no moment in rev-vdW-DF2, but r²SCAN+rVV10 has a magnetic state that is 2 meV an atom lower, which isn't used.", "series": ["Thermal ALD on Rh(211) with O3, in which the metal's precursor changes", "Thermal ALD on Rh(211) from Rh(cod)Cp, in which the co-reactant changes", "Thermal ALD from Rh(cod)Cp and O3, in which the film or its face changes"], "conditions": "Rh(cod)Cp at 10 Pa for 2 s, then O3 at 100 Pa for 10 s, each followed by 5 s in vacuum.", "method": {"slab": "The slab was cut from the crystal at rev-vdW-DF2's lattice (a = 3.811 Å), and is 8.4 Å thick, with its lowest 50% of atoms held. It has (111) terraces three atoms wide, between (100) steps.", "dft": "Plane-wave PAW DFT in our DFT code. Each adsorbed fragment and each step was calculated alone on a slab about 11 to 14 Å wide. Learned potentials proposed poses and paths, and rev-vdW-DF2 gave the structures and the adsorbates' harmonic vibrations. r²SCAN+rVV10, optB88-vdW and RPBE are single points on those. optB88-vdW is close kin to rev-vdW-DF2, so their agreement shows little. RPBE has no dispersion, and can leave a molecule unbound on those structures, which acts as a false barrier to its landing, so its kinetics means little for bulky precursors.", "network": "The steps were listed by rule: the loss of each ligand, the scissions of small fragments, chosen transfers of H and of ligands, and the ways to volatile products. A step outside that list may be faster. A metal complex or silane that any of our cycles doses is taken only in the pose in which it lands, even where a step makes it on the face. Some have a form that is lower by 0.2 to about 2 eV, so such a step can be far too slow. A larger ligand breaks down only by the one or two routes that a rough search with the learned potential PET-MAD found easiest, and takes H in one order. That choice matters: for one Ru precursor, adding other cycles' carbon fragments cut the growth 7 to 600 times, and the precursor's own deposition thousands of times.", "rates": "Harmonic transition-state theory, on the adsorbates' own modes less a saddle's lowest, with those under 50 cm⁻¹ raised to that, and ideal gases with their full entropy. There's no tunnelling, and equivalent paths count once. Diffusion and a molecule's landing in its adsorbed state are assumed to have no barrier. An atom joins or leaves a solid, with no barrier, as a bare adatom. On a flat face a lone one usually lies well above the solid, so the last ligand may leave more easily at a real step or island. A metal atom can also do so with one of the face's O, as at a kink, and in a further run with one halogen. Either can give etching, which may or may not be real. Where DFT's layers of a compound film's own elements, or of Al or Zn, gather into islands, atoms also pass straight between those and the solids, which can speed etching as well as growth, though a step's values are a lone adatom's. Other atoms first have to leave theirs.", "simulation": "Our own mean-field rate equations, with 15 sites a nm² and nothing fitted to measurements, ran from the clean face for up to 100 cycles. Residues can go on building up for thousands, so even a growth that isn't marked as still changing may later fall, or stop. By-products never return, one with a metal, Si or B but no C or H leaves no faster than its vapour pressure in that functional allows (where it isn't also a reactant, and the calculated solids and 100 Pa of O2 can make it up; RPBE's is often many powers of ten above the others', and can give false etching), and the face keeps its structure. In a cycle, residues stay on top and block the face, and a solid that their chemical potentials favour is only noted. The precursor was also run by itself, on the steps that all its cycles on this face share, and once more with its metal's carbides, nitrides, oxides and phosphides free to grow and one atomic layer of the film within reach. Any carbon of its own can also become graphite, with no barrier, in a third such run, and in no other. In those three its own O, and its N except on a nitride, are crowded as its other fragments are. No other solid has a surface of its own, so the model can miss the growth of an oxide that ends a real window. The cycles ended sooner only where they repeated exactly, or were very slow to integrate. Any others are marked as still changing if their deposit varied by over 5% plus 0.005 atoms a nm² in the last 30, unless they swing. A swing's mean can depend on the time steps. Bare foreign adatoms that are under 1e-20 a site name no solid, unless the face also holds islands of them, or bare carbon chains.", "crowding": "A fragment's binding weakens as in DFT's layers of it, or of one with the same two or more atoms other than H, and steeply beyond the densest, which a small cell can make too sharp for a large ligand. Any other, and NH3, is raised by the layer's spreading pressure times its van der Waals footprint, and if it's volatile by at most its binding. Any attraction in DFT's layers is left out, unless single atoms gather into islands. A gas with a calculated vapour pressure counts as volatile above 1e-4 Pa, a sharp switch that can itself start or stop the growth. Only this cycle's own layers lend their curves, so another cycle on this face may crowd the same fragment differently. A molecule that may lie on top of the layer takes almost no room, so one that evaporates slowly can pile up past a layer. A metal complex's saddle is raised as its reactants are, and any other by the mean of its two sides. There are no hydrogen bonds between unlike species, so NH3 and H2O are hindered too much. In 5678 of our rev-vdW-DF2 calculations of a fragment or a saddle in a layer of another, made after this rule was chosen, the mean rise was 0.52 eV, and 0.80 eV by this rule, whose mean error was 0.50 eV (77% of the rises' mean size). 40% of those layers were of O, CO, Cl or F, and 75% on pure metals. A full layer can jam, since a step's products need their whole size in it, which can give a false lack of growth. Growth can be very sensitive to those sizes: making one residue 7% smaller cut one cycle's a hundredfold, and giving fragments that differ only in H their own sizes, in place of one, moved some onsets by over 200 K, in several functionals alike. The model also assumes that H crowds only H, that bare metal atoms crowd only each other, that a co-reactant's own O, N, halogen, Si, B, Al or Zn species crowd only each other (but for O beside a halide or oxide precursor), and that all the rest crowd each other. In DFT's layers those groups do crowd each other. The assumption stands in for a real layer's defects and for reactions on top of it, so the groups' amounts can add up to more than a real face holds. One further run has a single group. Where a layer was calculated in two cells, and its lone fragment binds more strongly in the wider one than in the narrower, that gain is left out, as is any smaller repulsion."}, "checks_against_measurements": ["This model missed our pass mark against published processes (70% of each outcome right, and temperatures within 50 K, better than guessing their median and 75% in order). So did an earlier version, whose cases guided its changes. It ran at its own doses, on flat faces, and is fitted to no case, but wasn't built blind to any. Growth counted, self-limited or not, at any temperature that the paper tried, unless one foreign solid stayed favoured. The figures are rev-vdW-DF2's. Its new cases are too few for a pass. Of 6 processes that grew the metal, it grew it in 3, but all of those are just old cases with one more dose. In 6 that grew an oxide or a nitride, it grew no metal, but nothing else either. For 7 precursors, its temperatures of decomposition were a mean 219 K from the published ones (42% of the absolute temperature; +162 K with its sign), or 120 K (23%; +40 K) if their carbon can become graphite, against 85 K for guessing their median. Many of the published ones are only upper bounds, and one is disputed. On the old cases, which are no test of the changes, it grew the metal in 19 of the 24 that did (RPBE in 4, and rev-vdW-DF2 in 2 if every adsorbate crowds every other), and wrongly in 3 of the 11 that didn't. It was off by 78 K (16%; +58 K) in 18 lowest reported temperatures of growth, against 47 K for guessing, and by 267 K (50%; +255 K) in 8 of decomposition, or 126 K (24%; +37 K) with graphite, against 86 K. Temperatures outside 50 to 650 °C count as those ends, and without graphite 9 of the 15 precursors didn't decompose below 650 °C. Most of the processes that grew the metal burn the ligands of Ru, Rh or Ir, and none confirms the model's growth from a chloride, or of a silicide or an aluminide.", "Against the tabulated enthalpies of 26 whole reactions of 12 precursors (halides, carbonyls and RuO₄), for each molecule of precursor, the mean absolute error was 1.57 eV (47% of the mean size) in rev-vdW-DF2, 1.59 (47%) in r²SCAN+rVV10, 1.94 (57%) in optB88-vdW and 1.76 (52%) in RPBE. Every one was too far uphill in every method, so the methods' spread doesn't show this error. VASP repeated three of them in all but RPBE, and was a further 0.05 to 0.36 eV uphill (2% to 13% of the error). In rev-vdW-DF2, 93 differences between them of over 0.3 eV (5.1 on average) were 15% off, and 95% had the right sign. So rev-vdW-DF2 missed our pass mark (0.5 eV and 15%). For 3 that burn two precursors' ligands, the mean absolute error was 5.53 eV (8.9% of the mean size) in rev-vdW-DF2, 4.46 (7.1%) in r²SCAN+rVV10, 5.67 (9.1%) in optB88-vdW and 4.88 (7.8%) in RPBE. So rev-vdW-DF2 missed our pass mark (the same).", "Against 15 barriers of small molecules on Ru, Rh, Ir and NiAl, derived from measurements (three are those of functionals that match molecular beams, one of them RPBE), the mean absolute error was 0.41 eV (46% of the mean size) in rev-vdW-DF2, 0.50 (55%) in r²SCAN+rVV10, 0.35 (39%) in optB88-vdW and 0.16 (18%) in RPBE. On average rev-vdW-DF2 put the 7 from the gas 0.56 eV (77%) too low, the 5 splittings on the surface 0.29 eV (31%) too low and the 3 recombinations 0.28 eV (22%) too high. In rev-vdW-DF2, 29 differences between them of over 0.2 eV (0.87 on average) were 58% off, and 86% had the right sign. So rev-vdW-DF2 missed our pass mark (0.2 eV and 25%, with differences under 50% off and 85% right in sign). RPBE met it. Trends between faces are barely tested. No measured case had a halogen, a precursor or a large ligand, or was on Mo or a silicide.", "Against 9 binding energies of H, O and small molecules on Ru, Rh and Ir, derived from measurements, the mean absolute error was 0.33 eV (29% of the mean size) in rev-vdW-DF2, 0.49 (43%) in r²SCAN+rVV10, 0.33 (29%) in optB88-vdW and 0.29 (25%) in RPBE. In rev-vdW-DF2, all of them were too strong. RPBE's error is mostly that of NH₃ and two alkanes, which it binds too weakly or not at all. In rev-vdW-DF2, 7 differences between them of over 0.2 eV (0.61 on average) were 25% off, and 100% had the right sign. So rev-vdW-DF2 missed our pass mark (0.2 eV and 25%, with differences under 50% off and 85% right in sign). Trends between faces are barely tested. No measured case had a halogen, a precursor or a large ligand, or was on Mo or a compound."], "this_network": {"fragments": 142, "steps": {"with a saddle": 247, "with no saddle on their lowest proposed path": 3, "with an estimated top": 2, "left out for want of a value": 1}, "layers": 13, "left_out": ["Rh(cod)(Cp)* + O* → Rh(Cp)* + cyclo[CH(O)CH2CH2CHCHCH2CH2CH]*"]}, "how_steps_are_given": "Each functional's list is the reaction energy and the barrier (electronic, in eV), and log10 of the rate constant per second at 200, 300 and 400 °C. All are for the bare face, and count from reactants that lie apart, so crowding changes them. A rate is the constant times each reactant's coverage, and a landing's is for one site at its dose's pressure. The bonds and the prefactor are rev-vdW-DF2's, and the prefactor goes with the electronic barrier at 300 °C. The lists of fastest steps rank only scissions, chosen transfers and desorption, and not additions or most other reverse steps, which may be faster.", "cycle": {"simulation": "rev-vdW-DF2's at 300 °C", "outcome": "self-limited growth", "its last cycle's balance for each Rh atom, to two figures, without traces but with side reactions, which an endless supply of gas can make huge": "Rh(cod)Cp(g) + 49000 O3(g) → Rh(s) + 0.066 cod(g) + 11 CO2(g) + 1.3 CO(g) + 0.65 H2(g) + 74000 O2(g) + 7.5 H2O(g)", "route": "One closed route along that cycle's net flows, for one unit of Rh. Others run beside it, so its net reaction needn't be the balance.", "net": {"reaction": "Rh(cod)Cp(g) + 69/2 O3(g) → Rh(s) + 13 CO2(g) + 69/2 O2(g) + 17/2 H2O(g)", "electronic energy, and free energy at 200, 300 and 400 °C with each gas at 1 bar, in eV": {"rev-vdW-DF2": [-117.1, -130.92, -133.93, -136.86], "r²SCAN+rVV10": [-133.36, -147.18, -150.19, -153.12], "optB88-vdW": [-118.93, -132.75, -135.75, -138.69], "RPBE": [-122.1, -135.92, -138.93, -141.86]}, "agreement": "The functionals agree on the sign at 300 °C, where they differ by up to 16.26 eV, or 12% of its mean size.", "by_other_methods": {"about": "Enthalpy at 298 K, partly from measurement. The gases and the solid's free atoms are in each method, in Gaussians, with rev-vdW-DF2's vibrations. The atoms condense by their elements' measured enthalpies of sublimation (CRC Handbook, 2000), and a compound forms from its elements in rev-vdW-DF2. It has no spin–orbit coupling, whose lowering of a heavy atom would put deposition further downhill. No rate or simulation uses it. Against the tabulated enthalpies of 12 reductions of gaseous halides and oxides by H₂, the mean absolute error was 0.46 eV (20% of the mean size) in ωB97M-V, 0.55 (23%) in ωB97M(2) and 0.35 (15%) in CCSD(T). So ωB97M-V missed our pass mark (0.5 eV and 15%). On the 26 reactions by which the slabs' methods were checked, the mean absolute error was 0.72 eV (21% of the mean size) in ωB97M-V, 0.85 (25%) in ωB97M(2) and 0.32 (9.4%) in CCSD(T). On the 3 that burn ligands, the mean absolute error was 1.68 eV (2.7% of the mean size) in ωB97M-V, 1.68 (2.7%) in ωB97M(2) and 0.32 (2.1%) in CCSD(T) (on the 1 that gave a value). No scored case had Rh or Ir.", "enthalpy_at_25_°C_eV": {"CCSD(T)": -129.92, "ωB97M-V": -140.55, "ωB97M(2)": -138.78}}}, "doses": [{"dose": "Rh(cod)Cp", "sum": "Rh(cod)Cp(g) + 15/2 O* → Rh(s) + 3 CCHCHC* + CO2(g) + 11/2 H2O(g)", "steps": [{"step": "Rh(cod)Cp(g) → Rh(cod)(Cp)*", "rev-vdW-DF2": [-3.16, 0.0, 3.7, 3.6, 3.6], "r²SCAN+rVV10": [-3.76, 0.0, 3.7, 3.6, 3.6], "optB88-vdW": [-3.07, 0.0, 3.7, 3.6, 3.6], "RPBE": [0.18, 0.18, -3.4, -3.2, -3.0]}, {"step": "Rh(cod)(Cp)* → Rh(cod)* + (Cp)*", "rev-vdW-DF2": [-1.62, 0.24, 10.9, 11.3, 11.6], "r²SCAN+rVV10": [-1.64, 0.31, 10.1, 10.7, 11.1], "optB88-vdW": [-1.68, 0.18, 11.5, 11.8, 12.0], "RPBE": [-2.35, 0.09, 12.4, 12.6, 12.7], "bonds_at_the_saddle": "Rh–C 2.46 Å", "log10_prefactor": 13.4}, {"step": "Rh(cod)* → Rh(cyclo[CH2CH2CHCHCH2CHCHCH])* + H*", "rev-vdW-DF2": [-0.23, 0.53, 8.2, 8.9, 9.4], "r²SCAN+rVV10": [-0.33, 0.5, 8.4, 9.1, 9.6], "optB88-vdW": [-0.11, 0.66, 6.8, 7.8, 8.4], "RPBE": [-0.01, 0.69, 6.5, 7.5, 8.2], "bonds_at_the_saddle": "C–H 1.41 Å", "log10_prefactor": 13.6}, {"step": "Rh(cyclo[CH2CH2CHCHCH2CHCHCH])* → Rh* + cyclo[CH2CH2CHCHCH2CHCHCH]*", "note": "Its top is the highest of several saddles.", "rev-vdW-DF2": [0.02, 3.2, 5.0, 6.2], "r²SCAN+rVV10": [-0.01, 0.94, 2.9, 4.7, 6.0], "optB88-vdW": [-0.06, 0.77, 4.8, 6.3, 7.3], "RPBE": [0.14, 0.84, 4.1, 5.7, 6.8], "bonds_at_the_saddle": "Rh–C 2.87 Å", "log10_prefactor": 13.0}, {"step": "cyclo[CH2CH2CHCHCH2CHCHCH]* → cyclo[CCH2CH2CHCHCH2CHCH]* + H*", "rev-vdW-DF2": [-0.28, 0.34, 10.6, 11.0, 11.3], "r²SCAN+rVV10": [-0.32, 0.34, 10.6, 11.0, 11.3], "optB88-vdW": [-0.14, 0.5, 8.9, 9.6, 10.1], "RPBE": [-0.19, 0.47, 9.3, 9.9, 10.3], "bonds_at_the_saddle": "C–H 1.56 Å", "log10_prefactor": 14.0}, {"step": "cyclo[CCH2CH2CHCHCH2CHCH]* → cyclo[CCCH2CH2CHCHCH2CH]* + H*", "rev-vdW-DF2": [-0.18, 0.6, 8.4, 9.3, 9.9], "r²SCAN+rVV10": [-0.33, 0.52, 9.2, 10.0, 10.5], "optB88-vdW": [-0.11, 0.72, 7.1, 8.2, 9.0], "RPBE": [0.06, 0.88, 5.5, 6.9, 7.9], "bonds_at_the_saddle": "C–H 1.49 Å", "log10_prefactor": 14.6}, {"step": "cyclo[CCCH2CH2CHCHCH2CH]* → cyclo[CCCH2CH2CCHCH2CH]* + H*", "rev-vdW-DF2": [0.33, 0.77, 6.7, 7.9, 8.7], "r²SCAN+rVV10": [0.29, 0.78, 6.7, 7.8, 8.7], "optB88-vdW": [0.39, 0.84, 6.0, 7.3, 8.2], "RPBE": [0.49, 0.94, 4.9, 6.4, 7.5], "bonds_at_the_saddle": "C–H 1.72 Å", "log10_prefactor": 14.7}, {"step": "cyclo[CCCH2CH2CCHCH2CH]* → cyclo[CCCH2CH2CCCH2CH]* + H*", "rev-vdW-DF2": [-0.66, 0.28, 11.2, 11.5, 11.7], "r²SCAN+rVV10": [-0.75, 0.28, 11.2, 11.5, 11.7], "optB88-vdW": [-0.57, 0.39, 10.0, 10.5, 10.9], "RPBE": [-0.41, 0.56, 8.2, 9.1, 9.6], "bonds_at_the_saddle": "C–H 1.57 Å", "log10_prefactor": 14.0}, {"step": "cyclo[CCCH2CH2CCCH2CH]* → cyclo[CCCH2CHCCCHCH2]* + H*", "rev-vdW-DF2": [-0.08, 0.67, 7.1, 8.2, 8.9], "r²SCAN+rVV10": [-0.11, 0.69, 7.0, 8.0, 8.8], "optB88-vdW": [-0.02, 0.76, 6.1, 7.3, 8.2], "RPBE": [0.06, 0.82, 5.5, 6.8, 7.8], "bonds_at_the_saddle": "C–H 1.58 Å", "log10_prefactor": 14.1}, {"step": "cyclo[CCCH2CHCCCHCH2]* → CCHCH2CCCH2CHC*", "rev-vdW-DF2": [-0.37, 4.0, 5.6, 6.8], "r²SCAN+rVV10": [-0.47, 0.91, 4.1, 5.7, 6.9], "optB88-vdW": [-0.29, 0.95, 3.6, 5.4, 6.6], "RPBE": [-0.28, 3.9, 5.6, 6.8], "bonds_at_the_saddle": "C–C 1.94 Å", "log10_prefactor": 13.7}, {"step": "CCHCH2CCCH2CHC* → CCHCH2CCCHCHC* + H*", "rev-vdW-DF2": [-0.51, 0.56, 8.4, 9.3, 9.9], "r²SCAN+rVV10": [-0.62, 0.53, 8.8, 9.6, 10.1], "optB88-vdW": [-0.47, 0.63, 7.6, 8.6, 9.3], "RPBE": [-0.52, 0.56, 8.4, 9.3, 9.9], "bonds_at_the_saddle": "C–H 1.52 Å", "log10_prefactor": 14.2}, {"step": "CCHCH2CCCHCHC* → CCH2CHC* + CCHCHC*", "rev-vdW-DF2": [-0.07, 1.6, -3.7, -0.7, 1.4], "r²SCAN+rVV10": [-0.24, 1.55, -3.2, -0.3, 1.7], "optB88-vdW": [0.0, 1.69, -4.6, -1.5, 0.7], "RPBE": [-0.09, 1.65, -4.2, -1.1, 1.0], "bonds_at_the_saddle": "C–C 1.97 Å", "log10_prefactor": 13.4}, {"step": "(Cp)* → cyclo[CCHCHCHCH]* + H*", "rev-vdW-DF2": [0.12, 0.76, 6.8, 8.0, 8.8], "r²SCAN+rVV10": [-0.07, 0.64, 8.1, 9.1, 9.7], "optB88-vdW": [0.25, 0.91, 5.2, 6.7, 7.7], "RPBE": [0.53, 1.18, 2.4, 4.4, 5.7], "bonds_at_the_saddle": "C–H 1.58 Å", "log10_prefactor": 14.7}, {"step": "cyclo[CCHCHCHCH]* → cyclo[CCCHCHCH]* + H*", "rev-vdW-DF2": [0.24, 0.83, 5.5, 6.8, 7.7], "r²SCAN+rVV10": [0.27, 0.91, 4.6, 6.1, 7.1], "optB88-vdW": [0.27, 0.9, 4.8, 6.2, 7.3], "RPBE": [0.31, 0.83, 5.5, 6.8, 7.8], "bonds_at_the_saddle": "C–H 1.57 Å", "log10_prefactor": 14.1}, {"step": "cyclo[CCCHCHCH]* → CCHCHCHC*", "rev-vdW-DF2": [-1.0, 0.44, 9.0, 9.8, 10.3], "r²SCAN+rVV10": [-1.07, 0.44, 9.1, 9.8, 10.4], "optB88-vdW": [-1.0, 0.48, 8.6, 9.4, 10.0], "RPBE": [-1.07, 0.36, 9.9, 10.5, 10.9], "bonds_at_the_saddle": "C–C 1.85 Å", "log10_prefactor": 13.7}, {"step": "CCHCHCHC* → CCHCHCC* + H*", "rev-vdW-DF2": [0.41, 1.03, 3.8, 5.5, 6.7], "r²SCAN+rVV10": [0.3, 0.99, 4.3, 5.9, 7.0], "optB88-vdW": [0.52, 1.15, 2.6, 4.5, 5.9], "RPBE": [0.51, 1.13, 2.8, 4.7, 6.0], "bonds_at_the_saddle": "C–H 1.72 Å", "log10_prefactor": 14.6}, {"step": "CCHCHCC* → CCHCHC* + C*", "rev-vdW-DF2": [-0.3, 1.31, -0.2, 2.2, 3.9], "r²SCAN+rVV10": [-0.46, 1.33, -0.4, 2.0, 3.7], "optB88-vdW": [-0.18, 1.4, -1.1, 1.4, 3.2], "RPBE": [-0.21, 1.4, -1.1, 1.4, 3.2], "bonds_at_the_saddle": "C–C 2.03 Å", "log10_prefactor": 13.7}, {"step": "CCH2CHC* → CCHCHC* + H*", "rev-vdW-DF2": [-0.33, 0.63, 8.0, 8.9, 9.6], "r²SCAN+rVV10": [-0.41, 0.62, 8.1, 9.0, 9.6], "optB88-vdW": [-0.25, 0.74, 6.9, 8.0, 8.7], "RPBE": [-0.19, 0.75, 6.7, 7.8, 8.6], "bonds_at_the_saddle": "C–H 1.41 Å", "log10_prefactor": 14.4}, {"step": "Rh* → Rh(s)", "reaction_energy_eV": {"rev-vdW-DF2": -0.4, "r²SCAN+rVV10": -0.39, "optB88-vdW": -0.38, "RPBE": -0.34}}, {"step": "C* + O* → CO*", "rev-vdW-DF2": [-0.45, 1.25, -0.7, 1.6, 3.3], "r²SCAN+rVV10": [-0.34, 1.33, -1.5, 1.0, 2.7], "optB88-vdW": [-0.59, 1.19, 0.0, 2.2, 3.7], "RPBE": [-0.75, 1.32, -1.4, 1.0, 2.8], "bonds_at_the_saddle": "C–O 2.04 Å", "log10_prefactor": 12.7}, {"step": "CO* + O* → CO2*", "rev-vdW-DF2": [0.62, 1.23, -1.0, 1.3, 2.9], "r²SCAN+rVV10": [0.47, 1.14, -0.1, 2.0, 3.5], "optB88-vdW": [0.7, 1.29, -1.7, 0.7, 2.4], "RPBE": [1.05, 1.63, -5.2, -2.2, -0.1], "bonds_at_the_saddle": "C–O 1.89 Å", "log10_prefactor": 12.1}, {"step": "CO2* → CO2(g)", "rev-vdW-DF2": [0.69, 0.69, 9.2, 10.5, 11.4], "r²SCAN+rVV10": [1.05, 1.05, 5.5, 7.4, 8.7], "optB88-vdW": [0.61, 0.61, 10.0, 11.2, 11.9], "RPBE": [-0.37, 0.0, 13.0, 13.1, 13.1], "log10_prefactor": 16.6}, {"step": "H* + O* → OH*", "times": "11", "rev-vdW-DF2": [-0.11, 0.82, 5.0, 6.4, 7.4], "r²SCAN+rVV10": [-0.13, 0.86, 4.5, 6.1, 7.1], "optB88-vdW": [-0.13, 0.88, 4.3, 5.9, 7.0], "RPBE": [-0.14, 0.95, 3.6, 5.3, 6.5], "bonds_at_the_saddle": "O–H 1.46 Å", "log10_prefactor": 13.6}, {"step": "2 OH* → H2O* + O*", "times": "11/2", "rev-vdW-DF2": [0.6, 0.68, 6.3, 7.4, 8.1], "r²SCAN+rVV10": [0.72, 0.75, 5.6, 6.7, 7.6], "optB88-vdW": [0.62, 0.68, 6.3, 7.3, 8.1], "RPBE": [0.54, 0.8, 5.0, 6.3, 7.2], "bonds_at_the_saddle": "O–H 1.30 Å, H–O 1.16 Å", "log10_prefactor": 13.3}, {"step": "H2O* → H2O(g)", "times": "11/2", "rev-vdW-DF2": [0.65, 0.65, 8.3, 9.4, 10.0], "r²SCAN+rVV10": [0.8, 0.8, 6.8, 8.1, 8.9], "optB88-vdW": [0.65, 0.65, 8.3, 9.3, 10.0], "RPBE": [0.23, 0.23, 12.8, 13.0, 13.1], "log10_prefactor": 15.1}]}, {"dose": "O3", "sum": "3 CCHCHC* + 69/2 O3(g) → 12 CO2(g) + 69/2 O2(g) + 3 H2O(g) + 15/2 O*", "steps": [{"step": "O3(g) → O3*", "times": "69/2", "rev-vdW-DF2": [-3.05, 0.0, 5.1, 5.0, 5.0], "r²SCAN+rVV10": [-3.37, 0.0, 5.1, 5.0, 5.0], "optB88-vdW": [-3.12, 0.0, 5.1, 5.0, 5.0], "RPBE": [-2.37, 0.0, 5.1, 5.0, 5.0]}, {"step": "O3* → O2* + O*, with no saddle by assumption", "times": "69/2", "note": "Many starts of O3* fell apart as they relaxed on the learned potential PET-MAD, so the simulation lets it split and rejoin with no saddle, beside any path that has one. DFT didn't test that.", "reaction_energy_eV": {"rev-vdW-DF2": -2.81, "r²SCAN+rVV10": -2.96, "optB88-vdW": -2.83, "RPBE": -2.73}}, {"step": "O2* → O2(g)", "times": "69/2", "rev-vdW-DF2": [2.22, 2.22, -6.6, -2.6, 0.2], "r²SCAN+rVV10": [2.15, 2.15, -5.9, -2.0, 0.7], "optB88-vdW": [2.24, 2.24, -6.9, -2.8, 0.0], "RPBE": [1.64, 1.64, -0.4, 2.5, 4.5], "log10_prefactor": 16.9}, {"step": "CCHCHC* + O* → CCHCHCO*", "times": "3", "rev-vdW-DF2": [0.19, 1.17, 0.2, 2.3, 3.9], "r²SCAN+rVV10": [0.28, 1.21, -0.2, 2.1, 3.6], "optB88-vdW": [0.14, 1.19, 0.0, 2.2, 3.8], "RPBE": [0.21, 1.35, -1.7, 0.8, 2.6], "bonds_at_the_saddle": "C–O 1.86 Å", "log10_prefactor": 12.7}, {"step": "CCHCHCO* → CHCHC* + CO*", "times": "3", "rev-vdW-DF2": [-1.01, 0.23, 11.3, 11.8, 12.1], "r²SCAN+rVV10": [-1.1, 0.21, 11.5, 11.9, 12.2], "optB88-vdW": [-1.05, 0.22, 11.4, 11.8, 12.2], "RPBE": [-1.38, 0.0, 13.0, 13.1, 13.1], "bonds_at_the_saddle": "C–C 1.77 Å", "log10_prefactor": 13.8}, {"step": "CHCHC* + O* → CHCHCO*", "times": "3", "rev-vdW-DF2": [0.47, 1.35, -1.5, 0.9, 2.7], "r²SCAN+rVV10": [0.49, 1.38, -1.9, 0.7, 2.5], "optB88-vdW": [0.41, 1.37, -1.8, 0.7, 2.5], "RPBE": [0.44, 1.55, -3.6, -0.8, 1.2], "bonds_at_the_saddle": "C–O 1.95 Å", "log10_prefactor": 12.8}, {"step": "CHCHCO* → C2H2* + CO*", "times": "3", "rev-vdW-DF2": [-1.02, 0.44, 9.1, 9.8, 10.4], "r²SCAN+rVV10": [-1.07, 0.43, 9.2, 9.9, 10.5], "optB88-vdW": [-0.97, 0.51, 8.3, 9.2, 9.9], "RPBE": [-1.09, 0.49, 8.6, 9.4, 10.0], "bonds_at_the_saddle": "C–C 1.77 Å", "log10_prefactor": 13.7}, {"step": "C2H2* → CHC* + H*", "times": "3", "rev-vdW-DF2": [-0.43, 0.21, 12.4, 12.6, 12.7], "r²SCAN+rVV10": [-0.5, 0.18, 12.7, 12.8, 12.9], "optB88-vdW": [-0.37, 0.28, 11.5, 11.9, 12.1], "RPBE": [-0.44, 0.2, 12.4, 12.6, 12.7], "bonds_at_the_saddle": "C–H 1.55 Å", "log10_prefactor": 14.4}, {"step": "CHC* + O* → CHCO*", "times": "3", "rev-vdW-DF2": [0.33, 1.75, -5.6, -2.4, -0.1], "r²SCAN+rVV10": [0.32, 1.8, -6.2, -2.8, -0.5], "optB88-vdW": [0.32, 1.77, -5.8, -2.5, -0.2], "RPBE": [0.39, 1.92, -7.5, -3.9, -1.4], "bonds_at_the_saddle": "C–O 1.99 Å", "log10_prefactor": 13.0}, {"step": "CHCO* → CO* + CH*", "times": "3", "rev-vdW-DF2": [-0.8, 0.64, 7.1, 8.3, 9.1], "r²SCAN+rVV10": [-0.82, 0.8, 5.5, 6.9, 8.0], "optB88-vdW": [-0.8, 0.64, 7.1, 8.3, 9.1], "RPBE": [-1.05, 0.3, 10.8, 11.3, 11.7], "bonds_at_the_saddle": "C–C 1.64 Å", "log10_prefactor": 13.9}, {"step": "CH* + O* → HCO*", "times": "3", "rev-vdW-DF2": [0.38, 1.07, 1.2, 3.2, 4.6], "r²SCAN+rVV10": [0.35, 1.11, 0.8, 2.8, 4.3], "optB88-vdW": [0.37, 1.05, 1.4, 3.3, 4.7], "RPBE": [0.5, 1.2, -0.2, 2.0, 3.6], "bonds_at_the_saddle": "C–O 1.87 Å", "log10_prefactor": 12.6}, {"step": "HCO* → CO* + H*", "times": "3", "rev-vdW-DF2": [-0.99, 0.09, 13.0, 13.1, 13.1], "r²SCAN+rVV10": [-0.93, 0.09, 13.0, 13.1, 13.1], "optB88-vdW": [-1.05, 0.11, 12.9, 13.0, 13.1], "RPBE": [-1.36, 0.05, 13.0, 13.1, 13.1], "bonds_at_the_saddle": "C–H 1.42 Å", "log10_prefactor": 13.9}, {"step": "CO* + O* → CO2*", "times": "12", "values": "as above"}, {"step": "CO2* → CO2(g)", "times": "12", "values": "as above"}, {"step": "H* + O* → OH*", "times": "6", "values": "as above"}, {"step": "2 OH* → H2O* + O*", "times": "3", "values": "as above"}, {"step": "H2O* → H2O(g)", "times": "3", "values": "as above"}]}]}, "competing_reactions": {"fastest_steps_of_each_reactant_and_ligand": {"Rh(cod)(Cp)*": [{"step": "Rh(cod)(Cp)* → Rh(cod)* + (Cp)*", "values": "as above"}, {"step": "Rh(cod)(Cp)* → Rh(cyclo[CCH2CH2CHCHCH2CH2CH])(Cp)* + H*", "rev-vdW-DF2": [-1.56, 0.34, 10.4, 10.9, 11.2], "r²SCAN+rVV10": [-1.69, 0.33, 10.5, 11.0, 11.3], "optB88-vdW": [-1.51, 0.42, 9.5, 10.2, 10.6], "RPBE": [-1.81, 0.36, 10.1, 10.7, 11.0], "bonds_at_the_saddle": "C–H 1.56 Å", "log10_prefactor": 13.9}, {"step": "Rh(cod)(Cp)* → Rh(cyclo[CCHCHCHCH])(cod)* + H*", "rev-vdW-DF2": [-1.13, 0.47, 9.7, 10.4, 10.8], "r²SCAN+rVV10": [-1.21, 0.38, 10.7, 11.1, 11.5], "optB88-vdW": [-1.06, 0.62, 8.1, 9.1, 9.7], "RPBE": [-1.47, 0.48, 9.6, 10.3, 10.8], "bonds_at_the_saddle": "C–H 1.57 Å", "log10_prefactor": 14.5}, {"step": "Rh(cod)(Cp)* → Rh(cod)Cp(g)", "rev-vdW-DF2": [3.16, 3.16, -15.5, -9.5, -5.3], "r²SCAN+rVV10": [3.76, 3.76, -21.9, -14.8, -9.8], "optB88-vdW": [3.07, 3.07, -14.5, -8.6, -4.6], "RPBE": [-0.18, 0.0, 13.0, 13.1, 13.1], "log10_prefactor": 18.3}], "O3*": [{"step": "O3* → O2* + O*", "note": "Its lowest proposed path had no saddle. Any further barrier is the height of a pose on that path over the lowest one.", "rev-vdW-DF2": [-2.81, 0.03, 11.3, 11.3, 11.4], "r²SCAN+rVV10": [-2.96, 0.0, 13.0, 13.1, 12.9], "optB88-vdW": [-2.83, 0.03, 11.2, 11.3, 11.3], "RPBE": [-2.73, 0.51, 6.2, 7.2, 7.8], "log10_prefactor": 11.6}, {"step": "O3* → O3(g)", "rev-vdW-DF2": [3.05, 3.05, -16.2, -10.7, -6.8], "r²SCAN+rVV10": [3.37, 3.37, -19.6, -13.5, -9.2], "optB88-vdW": [3.12, 3.12, -17.0, -11.4, -7.4], "RPBE": [2.37, 2.37, -9.0, -4.7, -1.8], "log10_prefactor": 16.1}], "cod*": [{"step": "cod* → cyclo[CH2CH2CHCHCH2CHCHCH]* + H*", "rev-vdW-DF2": [-0.4, 0.34, 10.2, 10.6, 10.9], "r²SCAN+rVV10": [-0.5, 0.29, 10.7, 11.0, 11.2], "optB88-vdW": [-0.35, 0.43, 9.2, 9.8, 10.2], "RPBE": [-0.14, 0.59, 7.5, 8.4, 9.0], "bonds_at_the_saddle": "C–H 1.37 Å", "log10_prefactor": 13.6}, {"step": "cod* → cyclo[CCH2CH2CHCHCH2CH2CH]* + H*", "rev-vdW-DF2": [-0.22, 0.4, 9.7, 10.2, 10.6], "r²SCAN+rVV10": [-0.31, 0.39, 9.8, 10.3, 10.6], "optB88-vdW": [-0.05, 0.56, 8.0, 8.8, 9.4], "RPBE": [0.02, 0.67, 6.9, 7.8, 8.5], "bonds_at_the_saddle": "C–H 1.57 Å", "log10_prefactor": 13.8}, {"step": "cod* + O* → cyclo[CCH2CH2CHCHCH2CH2CH]* + OH*", "rev-vdW-DF2": [-0.33, 1.13, 2.6, 4.4, 5.7], "r²SCAN+rVV10": [-0.44, 1.17, 2.2, 4.1, 5.4], "optB88-vdW": [-0.19, 1.2, 1.9, 3.8, 5.2], "RPBE": [-0.12, 1.48, -1.0, 1.4, 3.1], "bonds_at_the_saddle": "C–H 1.44 Å, H–O 1.25 Å", "log10_prefactor": 14.4}, {"step": "cod* → cod(g)", "rev-vdW-DF2": [2.73, 2.73, -10.5, -5.5, -2.0], "r²SCAN+rVV10": [3.17, 3.17, -15.2, -9.4, -5.3], "optB88-vdW": [2.69, 2.69, -10.1, -5.2, -1.7], "RPBE": [0.95, 0.95, 8.3, 10.1, 11.2], "log10_prefactor": 18.5}], "(Cp)*": [{"step": "(Cp)* → cyclo[CCHCHCHCH]* + H*", "values": "as above"}, {"step": "(Cp)* + O* → cyclo[CCHCHCHCH]* + OH*", "rev-vdW-DF2": [0.01, 1.24, 1.2, 3.2, 4.7], "r²SCAN+rVV10": [-0.21, 1.21, 1.5, 3.5, 4.9], "optB88-vdW": [0.12, 1.33, 0.2, 2.4, 4.0], "RPBE": [0.39, 1.58, -2.4, 0.2, 2.1], "bonds_at_the_saddle": "C–H 1.45 Å, H–O 1.18 Å", "log10_prefactor": 14.1}]}, "the_precursor_alone": {"about": "One dose and purge of the precursor on the clean face at 400 °C, in rev-vdW-DF2's simulation.", "gases_given_off_less_taken_up_per_nm2": {"H2(g)": 8.6, "Rh(cod)Cp(g)": -1.4, "C2H2(g)": 0.22}, "left_on_each_nm2": {"CCHCC*": 2.0, "CCHC*": 1.5, "CCHCHC*": 0.96, "C2*": 0.26, "CHCCCHCHC*": 0.079}, "one_of_its_routes": "Rh(cod)Cp(g) → Rh(s) + 2 CCHCHC* + 5/3 CCHC* + 17/3 H2(g)", "steps": [{"step": "Rh(cod)Cp(g) → Rh(cod)(Cp)*", "values": "as above"}, {"step": "Rh(cod)(Cp)* → Rh(cod)* + (Cp)*", "values": "as above"}, {"step": "Rh(cod)* → Rh(cyclo[CH2CH2CHCHCH2CHCHCH])* + H*", "values": "as above"}, {"step": "Rh(cyclo[CH2CH2CHCHCH2CHCHCH])* → Rh* + cyclo[CH2CH2CHCHCH2CHCHCH]*", "values": "as above"}, {"step": "cyclo[CH2CH2CHCHCH2CHCHCH]* → cyclo[CCH2CH2CHCHCH2CHCH]* + H*", "values": "as above"}, {"step": "cyclo[CCH2CH2CHCHCH2CHCH]* → cyclo[CCCH2CH2CHCHCH2CH]* + H*", "values": "as above"}, {"step": "cyclo[CCCH2CH2CHCHCH2CH]* → cyclo[CCCH2CH2CCHCH2CH]* + H*", "values": "as above"}, {"step": "cyclo[CCCH2CH2CCHCH2CH]* → cyclo[CCCH2CH2CCCH2CH]* + H*", "values": "as above"}, {"step": "cyclo[CCCH2CH2CCCH2CH]* → cyclo[CCCH2CHCCCHCH2]* + H*", "values": "as above"}, {"step": "cyclo[CCCH2CHCCCHCH2]* → CCHCH2CCCH2CHC*", "values": "as above"}, {"step": "CCHCH2CCCH2CHC* → CCHCH2CCCHCHC* + H*", "values": "as above"}, {"step": "CCHCH2CCCHCHC* → CCH2CHC* + CCHCHC*", "values": "as above"}, {"step": "(Cp)* → cyclo[CCHCHCHCH]* + H*", "values": "as above"}, {"step": "cyclo[CCHCHCHCH]* → cyclo[CCCHCHCH]* + H*", "values": "as above"}, {"step": "cyclo[CCCHCHCH]* → CCHCHCHC*", "values": "as above"}, {"step": "CCHCHCHC* → CHCHC* + CHC*", "rev-vdW-DF2": [-0.08, 1.17, 1.4, 3.5, 5.0], "r²SCAN+rVV10": [-0.24, 1.15, 1.6, 3.7, 5.1], "optB88-vdW": [-0.01, 1.24, 0.7, 2.9, 4.4], "RPBE": [-0.09, 1.22, 0.9, 3.0, 4.6], "bonds_at_the_saddle": "C–C 2.01 Å", "log10_prefactor": 13.8}, {"step": "CCH2CHC* → CCHCHC* + H*", "values": "as above"}, {"step": "CHCHC* → CCHC* + H*", "rev-vdW-DF2": [0.36, 0.97, 4.5, 6.1, 7.2], "r²SCAN+rVV10": [0.32, 0.97, 4.5, 6.1, 7.2], "optB88-vdW": [0.46, 1.09, 3.3, 5.1, 6.4], "RPBE": [0.5, 1.13, 2.9, 4.8, 6.1], "bonds_at_the_saddle": "C–H 1.56 Å", "log10_prefactor": 14.7}, {"step": "CHC* → C2* + H*", "times": "1/3", "rev-vdW-DF2": [0.39, 1.05, 3.4, 5.1, 6.4], "r²SCAN+rVV10": [0.32, 1.05, 3.4, 5.2, 6.4], "optB88-vdW": [0.44, 1.11, 2.7, 4.6, 5.9], "RPBE": [0.48, 1.13, 2.5, 4.5, 5.8], "bonds_at_the_saddle": "C–H 1.56 Å", "log10_prefactor": 14.4}, {"step": "C2* → 2 C*", "times": "1/3", "rev-vdW-DF2": [-0.57, 1.45, -1.9, 0.8, 2.6], "r²SCAN+rVV10": [-0.72, 1.53, -2.7, 0.1, 2.0], "optB88-vdW": [-0.42, 1.48, -2.2, 0.5, 2.3], "RPBE": [-0.5, 1.4, -1.4, 1.2, 2.9], "bonds_at_the_saddle": "C–C 1.93 Å", "log10_prefactor": 13.5}, {"step": "CHC* + C* → CCHC*", "times": "2/3", "rev-vdW-DF2": [0.89, 1.95, -7.6, -3.9, -1.4], "r²SCAN+rVV10": [1.07, 2.07, -8.8, -5.0, -2.3], "optB88-vdW": [0.8, 2.01, -8.2, -4.4, -1.8], "RPBE": [0.83, 1.99, -8.0, -4.3, -1.7], "bonds_at_the_saddle": "C–C 1.80 Å", "log10_prefactor": 13.2}, {"step": "2 H* → H2*, with no saddle by assumption", "times": "17/3", "note": "Many starts of H2* fell apart as they relaxed on the learned potential PET-MAD, so the simulation lets it split and rejoin with no saddle, beside any path that has one. DFT didn't test that.", "reaction_energy_eV": {"rev-vdW-DF2": 0.54, "r²SCAN+rVV10": 0.6, "optB88-vdW": 0.52, "RPBE": 0.48}}, {"step": "H2* → H2(g)", "times": "17/3", "rev-vdW-DF2": [0.59, 0.59, 8.3, 9.3, 10.0], "r²SCAN+rVV10": [0.75, 0.75, 6.5, 7.8, 8.7], "optB88-vdW": [0.52, 0.52, 9.0, 9.8, 10.4], "RPBE": [0.38, 0.38, 10.5, 11.1, 11.5], "log10_prefactor": 14.4}, {"step": "Rh* → Rh(s)", "values": "as above"}]}, "by_thermodynamics": {"about": "Each reactant's most favourable overall reaction by itself or with the film, whatever its rate, among the calculated solids and this network's gases, by rev-vdW-DF2's free energy at 300 °C.", "Rh(cod)Cp": {"reaction": "Rh(cod)Cp(g) → Rh(s) + 35/4 C(s) + 17/4 CH4(g)", "electronic energy, and free energy at 200, 300 and 400 °C with each gas at 1 bar, in eV": {"rev-vdW-DF2": [-5.31, -7.59, -8.02, -8.43], "r²SCAN+rVV10": [-5.47, -7.75, -8.17, -8.58], "optB88-vdW": [-5.5, -7.78, -8.2, -8.61], "RPBE": [-4.63, -6.91, -7.34, -7.74]}, "agreement": "The functionals agree on the sign at 300 °C, where they differ by up to 0.86 eV, or 11% of its mean size."}, "O3": {"reaction": "3/2 Rh(s) + O3(g) → 3/2 RhO2(s)", "electronic energy, and free energy at 200, 300 and 400 °C with each gas at 1 bar, in eV": {"rev-vdW-DF2": [-5.55, -4.43, -4.21, -3.99], "r²SCAN+rVV10": [-6.35, -5.22, -5.01, -4.79], "optB88-vdW": [-5.94, -4.82, -4.6, -4.38], "RPBE": [-4.22, -3.1, -2.88, -2.67]}, "agreement": "The functionals agree on the sign at 300 °C, where they differ by up to 2.13 eV, or 51% of its mean size."}}, "decomposition_in_the_gas": {"method": "Single points in Gaussian bases in our DFT code, on PBE0-D3(BJ) structures, for the single steps that a search with the learned potential OrbMol-v2 found likeliest. Saddles have transition-state theory's rates, and bonds that break without one a ceiling, from rejoining at every collision. The rates are for 10 Pa of the vapour in 100 Pa of N2, and are forward ones alone, so less is lost where the products rejoin. Surfaces, chains and routes of several steps aren't counted, and can be far faster. Against 5 measured rates of silanes' and aluminium alkyls' eliminations at high pressure, the rates were off by a mean factor of 18.1 in ωB97M-V, 19.8 in PBE0-D3(BJ) and 86.0 in r²SCAN-D4. As free-energy barriers, in ωB97M-V, 8 differences between them of over 0.2 eV (0.68 on average) were 29% off, and 100% had the right sign. So ωB97M-V missed our pass mark (tenfold, with differences under 50% off and 85% right in sign). No transition metal's rate was checked, nor the slowing at low pressure. These rates aren't in the simulation.", "Rh(cod)Cp": {"fastest_at_400_°C": "Rh(cod)Cp → RhCp + cod", "doubts": ["A cyclic diene can pass its hydrogens to the metal and on to another ligand, or lose them as H2, in several steps, which the total lacks.", "Some of these results are doubtful; see the notes after them."], "log10 of a ceiling on the calculated channels' forward rate per second at 200, 300 and 400 °C": {"ωB97M-V": [-16.3, -9.9, -5.5], "PBE0-D3(BJ)": [-18.6, -11.9, -7.1], "r²SCAN-D4": [-21.1, -14.0, -8.9], "ωB97M(2)": [-23.5, -15.9, -10.6], "CCSD(T)": [-22.4, -15.0, -9.7]}, "notes_on_the_results": {"doubts": ["The fastest channel, Rh(cod)Cp → RhCp + cod, needs a change of spin, so its real rate may be lower by many powers of ten.", "ωB97M-V's energy of Rh(cod)Cp → RhCp + cod is 55 kJ/mol below CCSD(T)'s 396 (both electronic), so the main value is unsure."]}}, "O3": {"fastest_at_400_°C": "O3 → O2 + O", "log10 of a ceiling on the calculated channels' forward rate per second at 200, 300 and 400 °C": {"ωB97M-V": [0.5, 1.8, 2.7], "PBE0-D3(BJ)": [0.5, 1.8, 2.7], "r²SCAN-D4": [-1.4, 0.2, 1.4], "ωB97M(2)": [0.3, 1.6, 2.5], "CCSD(T)": [-1.6, 0.1, 1.3]}}}}, "simulated_growth": {"about": "Simulated every 25 °C. Growth is the metal's atoms a nm² in the last cycle, and counts from 0.15. It's unlimited, as in chemical vapour deposition, if it's over 30 or if a dose of the precursor by itself still deposits over a quarter as much after 200 to 1,900 s of it, on the shared steps, which lack any traps or routes that this cycle's add. That deposit may then still be changing, by tenfold or more. What one reactant deposits otherwise is named at about that share, and etching is a net loss of the metal. Such rates assume an endless supply of gas. Self-limited growth needn't be saturated, since the cycle may clear the residues that stop a reactant by itself. A window is where growth is self-limited, the metal's share of the deposit is within 9 at.% of the film's, the precursor doesn't go on depositing with its residues, and no foreign solid is named. One is named only if it's favoured at the end of every dose (in unlimited growth, of the precursor's), among the elements and the incomplete set of compounds, nearly all binary, that were calculated. The face also has to hold over one atom a nm² of each of its foreign elements, even if only in whole ligands, so a solid may be favoured within a window too. Of several, the one that gains most for each of its atoms is named, though another may be more stable. Where the cycles swing, and no solid passes that test in all of them, one that passes it in over half of them is named. All four functionals put every checked deposition from a halide, a carbonyl or RuO4 too far uphill, by about half of its enthalpy's mean size, so a lack of growth, or etching, may be false even where they agree.", "doubt": "In the model all sites are alike, and each fragment and top has the best place that was found, so on this face every site can act as the step's edge, and the terraces have no paths of their own. As the precursor lands, a ligand already lets go of much of its hold on the metal, so its binding includes that, and its first barriers aren't those of the whole molecule. Whether a search finds such a form is partly chance, and can make similar precursors' binding differ by over 2 eV. The precursor's carbon has no sink in the model's main runs, so any that stays shuts the face, and limits the growth by assumption. A lack of deposition by the precursor alone, or a window's upper end, is therefore no sign that it's stable. In the other limit, if its carbon can also become graphite with no barrier, which may be too easy, the precursor alone first goes on depositing at 300 °C in rev-vdW-DF2. Only bare C atoms and chains become graphite, so any other fragments can jam the face, and delay that by over 100 K. RhO2 leaves as fast as its vapour pressure in the model allows at 375 to 650 °C in RPBE. That rate is an upper bound, and the pressure can be several powers of ten off, so any etching, onset or end of growth there is unsure. At 200 °C in r²SCAN+rVV10 the cycles don't settle, but swing, and their mean is given. Such swings need the model's uniform layer, and may not be real. Up to 400 °C the film is etched as RhO2 in only some functionals (375 to 400 °C in RPBE), so that may be their error. At 375 °C that gas's vapour pressure is about 1e-17 Pa in rev-vdW-DF2, 1e-23 Pa in r²SCAN+rVV10, 1e-18 Pa in optB88-vdW and 1e-5 Pa in RPBE. In rev-vdW-DF2 at 50 to 125, 200 to 250 and 325 to 650 °C the cycles leave over 1.5 units of adsorbed oxide on each nm². It's crowded by its footprint, a rough rule on which the growth can depend strongly. Near or below the simulated amounts of O*, DFT's layers rebuild the face or react, so their saturation is unsure, and a real face may go on reacting.", "rev-vdW-DF2": {"outcomes": {"50 to 175 °C": "no growth of Rh, with solid RhO2 favoured", "200 to 650 °C": "self-limited growth"}, "°C": [100, 150, 200, 250, 300, 350, 400], "Rh in a cycle": [0, 0.014, 1.6, 2.0, 1.6, 1.6], "Rh from the precursor alone, with no sink for its carbon": [0, 0, 0, 0, 0, 0, 0], "Rh from the precursor alone, if its residues can form solids, and its carbon graphite, with no barrier": [0, 0, 0, 0, 2.0, 3.9], "still_changing_in_the_last_cycle": "150 to 175 °C", "C left in broken ligands by its first dose": [20, 18, 17], "at_175_°C_where_the_cycles_give_no_growth": {"left_on_each_nm2": {"O*": 20, "RhO2*": 0.54, "Rh(cyclo[CCH2CH2CHCHCH2CH2CH])*": 0.41}, "most_limiting_step": "CCHCH2CCCHCHC* → CCH2CHC* + CCHCHC*, in the dose and purge of O3. Its barrier on the bare face is 1.60 eV. Made ten times faster both ways, it raises the growth a few cycles later from 0.0095 to 0.028, the most of 38 tried that pile up no residue. Over the last 20 of 200 more cycles the mean growth is 0.023 with that haste, and 0.0034 without."}}, "r²SCAN+rVV10": {"outcomes": {"50 to 175 °C": "no growth of Rh, with solid RhO2 favoured", "200 to 650 °C": "self-limited growth"}, "°C": [100, 150, 200, 250, 300, 350, 400], "Rh in a cycle": [0, 0.0062, 1.5, 1.8, 2.0, 2.1, 2.0], "Rh from the precursor alone, with no sink for its carbon": [0, 0, 0, 0, 0, 0, 0], "Rh from the precursor alone, if its residues can form solids, and its carbon graphite, with no barrier": [0, 0, 0, 0, 0, 0.9, 2.2], "where_the_layer_swings_from_cycle_to_cycle_so_that_the_last_ones'_mean_is_given": "200 °C", "C left in broken ligands by its first dose": [20, 19, 18], "at_175_°C_where_the_cycles_give_no_growth": {"left_on_each_nm2": {"O*": 22, "CCHCH2CCCHCHC*": 1.4, "Rh(cyclo[CCH2CH2CHCHCH2CH2CH])*": 0.91, "CCHCHCC*": 0.28}, "most_limiting_step": "None was confirmed. Making Rh(cyclo[CCH2CH2CHCHCH2CH2CH])* → Rh* + cyclo[CCH2CH2CHCHCH2CH2CH]* ten times faster both ways raises the growth a few cycles later from 0.011 to 0.053, the most of 40 tried that pile up no residue, but that gain fades. Over the last 20 of 200 more cycles the mean growth is 0.015 with that haste, and 0.0097 without. No other step was followed so long."}}, "optB88-vdW": {"outcomes": {"50 to 175 °C": "no growth of Rh, with solid RhO2 favoured", "200 to 650 °C": "self-limited growth"}, "°C": [100, 150, 200, 250, 300, 350, 400], "Rh in a cycle": [0], "Rh from the precursor alone, with no sink for its carbon": [0, 0, 0, 0, 0, 0, 0], "Rh from the precursor alone, if its residues can form solids, and its carbon graphite, with no barrier": [0, 0, 0, 0, 0], "still_changing_in_the_last_cycle": "150 to 175 °C", "C left in broken ligands by its first dose": [20, 19, 18], "at_175_°C_where_the_cycles_give_no_growth": {"most_limiting_step": "None was confirmed. Making CHCHO* → HCO* + CH* ten times faster both ways raises the growth a few cycles later from 0.011 to 0.035, the most of 36 tried that pile up no residue, but that gain fades. Over the last 20 of 200 more cycles the mean growth is 1e-05 with that haste, and 9.1e-05 without. No other step was followed so long."}}, "RPBE": {"outcomes": {"50 to 300 °C": "no growth of Rh, with solid RhO2 favoured", "325 to 350 °C": "no growth of Rh", "375 to 650 °C": "etching"}, "°C": [100, 150, 200, 250, 300, 350, 400], "Rh in a cycle": [0.011, 0, 0, 0, 0, -0.011], "Rh from the precursor alone, with no sink for its carbon": [0, 0, 0, 0, 0, 0, 0], "Rh from the precursor alone, if its residues can form solids, and its carbon graphite, with no barrier": [0, 0, 0, 0, 0, 0, 0], "still_changing_in_the_last_cycle": "125 and 300 °C", "C left in broken ligands by its first dose": [0.021, 0.032, 0.044, 0.062, 0.084, 0.11], "at_350_°C_where_the_cycles_give_no_growth": {"left_on_each_nm2": {"RhO2*": 4.2, "O*": 0.12}}}, "rev-vdW-DF2, if every adsorbate crowds every other": {"50 to 225 °C": "no growth of Rh, with solid RhO2 favoured", "250 to 300 °C": "self-limited growth, with solid C favoured", "325 to 375 °C": "no growth of Rh, with solid RhO2 favoured", "400 to 650 °C": "self-limited growth"}}, "one_simulated_cycle": {"about": "Cycle 3 of rev-vdW-DF2's simulation at 300 °C, on each nm². Only the largest amounts are given.", "doses": [{"dose": "Rh(cod)Cp", "gases_given_off_less_taken_up": {"H2O(g)": 10, "CO2(g)": 3.2, "CO(g)": 2.7, "Rh(cod)Cp(g)": -2.0, "H2(g)": 1.3, "cod(g)": 0.13}, "left_after_its_purge": {"CCHCHC*": 1.6, "CCHC*": 0.83, "CHCCCHCHC*": 0.43, "CCHCHCCHCC*": 0.4, "CCHCH2CCCHCHC*": 0.31, "CCHCHCCHCHC*": 0.29}}, {"dose": "O3", "gases_given_off_less_taken_up": {"O2(g)": 150000, "O3(g)": -99000, "CO2(g)": 19, "H2O(g)": 4.7, "CO(g)": 0.01}, "left_after_its_purge": {"O*": 18, "RhO2*": 0.91}}]}, "simulated_window_up_to_400_°C": {"rev-vdW-DF2": "200 to 400 °C", "r²SCAN+rVV10": "200 to 400 °C", "optB88-vdW": "200 to 400 °C", "RPBE": "none", "agreement": "The functionals disagree on whether there is one.", "rev-vdW-DF2, if every adsorbate crowds every other": "400 °C", "rev-vdW-DF2, if the steps whose tops weren't found have no barrier": "200 to 400 °C", "what the precursor's own deposition leaves of each window if its carbon can also become graphite with no barrier": {"rev-vdW-DF2": "200 to 275 °C", "r²SCAN+rVV10": "200 to 325 °C", "optB88-vdW": "200 to 300 °C"}, "caveat": "Within rev-vdW-DF2's window, a long dose of the precursor by itself favours solid C. It might go on decomposing on that solid, which the model can't show, so a real window may end far lower.", "solids_within_a_cycle": "At 300 °C rev-vdW-DF2 favours solid C after Rh(cod)Cp, by 0.77 eV an atom; and RhO2 after O3, by 0.99 eV an atom. The model keeps such atoms on top, for another dose to remove, so a real film may be less pure, or that solid."}}